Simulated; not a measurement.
{"formula": "RhIr2", "space_group": "P4/mmm", "property": "Mössbauer parameters", "of": {"nucleus": "193Ir"}, "method": {"name": "r²SCAN", "program": "dft", "known_error": "These runs use's own PAW data, which differ from the ground state's."}, "notes": ["Spin–orbit coupling is left out, which can move the gradients at and beside Ir. In our tests it moved some heavy elements' by next to nothing, and Bi's in Bi₂Se₃ by over half."], "caution": "Some of these results are doubtful; see the notes after them.", "structure": {"cell": {"a": 2.707, "c": 11.491}, "sites": [["Rh", "2g", 0, 0, 0.3344], ["Ir", "1a", 0, 0, 0], ["Ir", "1d", 0.5, 0.5, 0.5], ["Ir", "2h", 0.5, 0.5, 0.1663]], "relaxed_in": "r²SCAN", "starting_structure": "a calculated one from the Alexandria database"}, "values": {"sites": {"Ir1": {"isomer_shift_mm_per_s": 0.14, "quadrupole_splitting_mm_per_s": -0.07, "Vzz_1e21_V_per_m2": -0.44, "asymmetry": 0, "Vzz_axis": "along c"}, "Ir2": {"isomer_shift_mm_per_s": 0.46, "quadrupole_splitting_mm_per_s": 0.23, "Vzz_1e21_V_per_m2": 1.48, "asymmetry": 0, "Vzz_axis": "along c"}, "Ir3": {"isomer_shift_mm_per_s": 0.24, "quadrupole_splitting_mm_per_s": 0.13, "Vzz_1e21_V_per_m2": 0.84, "asymmetry": 0, "Vzz_axis": "along c"}}, "mean_isomer_shift_mm_per_s": 0.27}, "ground_state": {"method": "r²SCAN", "program": "dft", "energy_above_hull_meV_per_atom": 13, "magnetic_order": "none"}, "notes_on_the_results": {"notes": ["The parameters are for atoms at rest. Velocities are for the γ ray of 73 keV. The splitting has the sign of eQVzz, for the ground level's tabulated quadrupole moment Q of +751 mb (Stone, IAEA, INDC(NDS)-0833, 2021). A site's number counts its element's sites in the structure's order.", "At Ir2, a coarser mesh of k-points changes the quadrupole splitting by 0.01 mm/s.", "At Ir3, a coarser mesh of k-points changes the quadrupole splitting by 0.02 mm/s.", "By Löwdin's projections in the DFT code, Ir1's d orbitals hold 7.84 electrons, and dxy + dx²−y² − (dxz + dyz)/2 − dz² is +0.01, with z along the axis of Vzz; Ir2's d orbitals hold 7.84 electrons, and dxy + dx²−y² − (dxz + dyz)/2 − dz² is −0.02, with z along the axis of Vzz; Ir3's d orbitals hold 7.85 electrons, and dxy + dx²−y² − (dxz + dyz)/2 − dz² is −0.01, with z along the axis of Vzz. These counts move charge from anions to cations, so they compare only between sites with like neighbours, and to about 0.03 electron. A positive imbalance makes Vzz more positive, but uneven p orbitals, which aren't counted, often outweigh it.", "The isomer shift is against Ir metal, from the density at the nucleus by a straight line that is fitted to the measured shifts of 7 sites. So few sites make the known error itself unsure, and five of them are complex ions, which we calculated in salts of our own choice.", "The remaining notes are on the crystal's structure and ground state.", "The crystal lies 13 meV per atom above another structure of this formula, one from Alexandria in space group Immm."]}, "run_times": {"this_property": ["r²SCAN single point with electric field gradients (6 atoms, 4,410 k-points): 97 s on 4 vCPUs (Intel Xeon).", "r²SCAN single point with electric field gradients on a coarser k-mesh as a check (6 atoms, 2,312 k-points): 30 s on 4 vCPUs (Intel Xeon).", "r²SCAN single point (6 atoms, 972 k-points): 16 s on 4 vCPUs (Intel Xeon).", "Together these used 9.5 vCPU-minutes."]}}